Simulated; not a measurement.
{"formula": "V12PdPt3", "space_group": "Pmmm", "property": "electric field gradients and quadrupole couplings", "method": {"name": "r²SCAN", "program": "our DFT code", "known_error": "These runs use our DFT code's usual PAW data, as the ground state did."}, "notes": ["The gradients are for atoms at rest. Vzz is the tensor's principal value of largest size. A coupling is the size of eQVzz/h, for the isotope's tabulated quadrupole moment Q (Stone, IAEA, INDC(NDS)-0833, 2021). A site's number counts its element's sites in the structure's order.", "Spin–orbit coupling is left out, which can move the gradients at and beside Pt. In our tests it moved some heavy elements' by next to nothing, and Bi's in Bi₂Se₃ by over half.", "The gradients are those of the magnetic state, whose order, uneven filling of the orbitals or slight distortion can give a site a gradient or an asymmetry that the structure's symmetry forbids. Where it makes a site's atoms differ, the largest is given. An NQR line leaves out the hyperfine field of that order, which would split it.", "The remaining notes are on the crystal's structure and ground state.", "r²SCAN can give a metal moments that are too large, or that the real one lacks, and can choose the wrong order."], "caution": "Some of these results are doubtful; see the notes after them.", "values": {"sites": {"V1": {"Vzz_1e21_V_per_m2": -0.71, "asymmetry": 0.73, "isotope": "51V", "quadrupole_coupling_size_MHz": 0.893, "highest_NQR_line_MHz": 0.181}, "V2": {"Vzz_1e21_V_per_m2": -0.2, "asymmetry": 0.56, "isotope": "51V", "quadrupole_coupling_size_MHz": 0.253, "highest_NQR_line_MHz": 0.052}, "V3": {"Vzz_1e21_V_per_m2": 1.17, "asymmetry": 0.76, "isotope": "51V", "quadrupole_coupling_size_MHz": 1.47, "highest_NQR_line_MHz": 0.295}, "V4": {"Vzz_1e21_V_per_m2": 0.87, "asymmetry": 0.07, "isotope": "51V", "quadrupole_coupling_size_MHz": 1.09, "highest_NQR_line_MHz": 0.233}, "V5": {"Vzz_1e21_V_per_m2": 0.48, "asymmetry": 0.69, "isotope": "51V", "quadrupole_coupling_size_MHz": 0.606, "highest_NQR_line_MHz": 0.123}, "Pd": {"Vzz_1e21_V_per_m2": 0.73, "asymmetry": 0.74, "isotope": "105Pd", "quadrupole_coupling_size_MHz": 11.7, "highest_NQR_line_MHz": 3.23}, "Pt1": {"Vzz_1e21_V_per_m2": 1.12, "asymmetry": 0.69, "Vzz_axis": "along c"}, "Pt2": {"Vzz_1e21_V_per_m2": 1.49, "asymmetry": 0.91, "Vzz_axis": "along c"}}}, "structure": {"cell": {"a": 4.793, "b": 4.791, "c": 9.59}, "sites": [["V", "2m", 0, 0.252, 0], ["V", "2n", 0, 0.2519, 0.5], ["V", "2s", 0.5, 0, 0.1252], ["V", "2s", 0.5, 0, 0.375], ["V", "4x", 0.2475, 0.5, 0.2509], ["Pd", "1f", 0.5, 0.5, 0], ["Pt", "1h", 0.5, 0.5, 0.5], ["Pt", "2q", 0, 0, 0.2495]], "relaxed_in": "r²SCAN", "starting_structure": "a guess, made by putting other elements into another crystal's structure, and relaxing or resizing it with learned potentials"}, "ground_state": {"method": "r²SCAN", "program": "our DFT code", "energy_above_hull_meV_per_atom": 22, "magnetic_order": "antiferromagnetic"}, "notes_on_the_results": {"notes": ["At Pt1, a coarser mesh of k-points changes the gradient by 5%.", "By Löwdin's projections in our DFT code, Pt1's d orbitals hold 8.78 electrons, and dxy + dx²−y² − (dxz + dyz)/2 − dz² is +0.01, with z along the axis of Vzz; Pt2's d orbitals hold 8.78 electrons, and dxy + dx²−y² − (dxz + dyz)/2 − dz² is +0.01, with z along the axis of Vzz. These counts move charge from anions to cations, so they compare only between sites with like neighbours, and to about 0.03 electron. A positive imbalance makes Vzz more positive, but uneven p orbitals, which aren't counted, often outweigh it.", "The gradient at Pd, Pt1 and Pt2 is what is left of large parts that cancel. In our repeats of gradients over 0.3 × 10²¹ V/m² that passed our other checks, our DFT code's and VASP's sizes differed by over a quarter at 3 of 36 sites of Pd.", "At V1, V2, V3, V4, V5 and Pd, a coarser mesh of k-points may change the gradient by up to a quarter, or by 0.04 × 10²¹ V/m² where it is small.", "We haven't compared a gradient at Pt1 and Pt2 with measurement, so the known error doesn't cover it.", "Where the asymmetry is near 1, Vzz's sign and axis say little."]}, "run_times": {"this_property": ["Our DFT code, r²SCAN single point with electric field gradients (16 atoms, 900 k-points, spin-polarised): 2.9 min on 16 vCPUs (Intel Xeon).", "Our DFT code, r²SCAN single point with electric field gradients on a coarser k-mesh as a check (16 atoms, 448 k-points, spin-polarised): 4.5 min on 16 vCPUs (Intel Xeon).", "Our DFT code, r²SCAN single point (16 atoms, 448 k-points, spin-polarised): 2.6 min on 16 vCPUs (AMD EPYC).", "Together these used 2.6 vCPU-hours."]}}